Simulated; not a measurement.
{"material": "amorphous Nb₀.₇Si₀.₃O₂.₃₅ on GaN", "family": "amorphous insulators on GaN and silicon carbide", "design": {"channel": "GaN", "host": "Nb", "guest": "Si", "share": 0.3, "nitrogen": 0}, "what": "one periodic stack of amorphous Nb₀.₇Si₀.₃O₂.₃₅ and GaN(0001), with two interfaces", "formula": "Ga120Nb24H18N120O89Si10", "method": "Quenched from the melt with the learned potential PET-MAD, and partly relaxed in r²SCAN with the channel's inner planes held. The barriers use this stack's line-up, HSE06 edges for the channel, and dielectric-dependent PBE0 edges for the vibrating glass. The channel is two mirrored halves, whose backs are capped with hydrogen and face each other across a gap.", "check_against_measurements": {"summary": "Barriers for holes were compared with 18 photoemission values from three groups, mostly of simple oxides on GaN. A change of insulator within one group's values was 0.63 eV off, against 1.03 eV for predicting no change, but among the metal oxides alone it was hardly better than predicting no change. Barriers for electrons failed the same check (1.6 eV off, no better than no change), and oxynitrides, the interface's own dipole and the other properties are unchecked.", "properties": {"barrier for holes": {"bar": "missed, with an error in a change of 0.63 eV, where 0.5 was allowed and predicting no change gives 1.03", "least_change_taken_as_resolved": "0.65 eV"}}, "failed": {"barrier for electrons": "an error in a change of 1.63 eV, against a bar of 0.50 and 1.60 for predicting no change"}}, "known_limit": "Against 12 measured cases on GaN and SiC, ten of this method's conduction edges were within about 0.8 eV, as often high as low. MgO's was about 3 eV too low, and that of an oxide of Al and Ti 1.5 eV too high. So a change in the barrier for electrons between insulators was no better than predicting none.", "caveats": ["By our own rule, a cell is partly crystallised if its cations' strongest Bragg peak is over half a perfect crystal's. Glassy ones have 0.15 to 0.4 of it, and some lie between.", "The hybrid's gaps of these glasses can miss those of real films by about 2 eV either way. Silica's is 9.9 eV against a measured 8.9 (Afanas'ev and Stesmans, 2000), and MgO's barriers on GaN are 2.3 eV for holes and 0.1 for electrons, against a measured 1.2 and 2.8 (Supardan and colleagues, 2019)."], "quench_ps": 13.8, "partly_crystallised": false, "strongest_bragg_peak_of_the_cations": 0.238, "barriers_ev": {"electrons": 0.779, "holes": 1.782}, "r2scan_gap_at_one_k_point_ev": 2.24, "largest_force_left_ev_angstrom": 0.524, "structure_from_learned_potential": {"lattice_angstrom": [[9.567, 5.524, 0.0], [-9.567, 5.524, 0.0], [0.0, 0.0, 50.141]], "sites_fractional": [["Ga", 0.9985, 0.4972, 0.562], ["Ga", 0.1609, 0.8362, 0.559], ["Ga", 0.9945, 0.0013, 0.5587], ["Ga", 0.1662, 0.3349, 0.5571], ["Ga", 0.3311, 0.6697, 0.5606], ["Ga", 0.3341, 0.1704, 0.5551], ["Ga", 0.4954, 0.5039, 0.5574], ["Ga", 0.6625, 0.8419, 0.5594], ["Ga", 0.4935, 0.9997, 0.5621], ["Ga", 0.6673, 0.3381, 0.5566], ["Ga", 0.8279, 0.6725, 0.5598], ["Ga", 0.8299, 0.1689, 0.5604], ["N", 0.1623, 0.6678, 0.5487], ["N", 0.3302, 0.9993, 0.5462], ["N", 0.164, 0.1655, 0.5455], ["N", 0.3293, 0.5048, 0.5461], ["N", 0.4929, 0.8362, 0.5465], ["N", 0.5003, 0.3389, 0.5445], ["N", 0.6617, 0.6729, 0.5466], ["N", 0.8301, 0.0037, 0.5464], ["N", 0.6598, 0.1651, 0.5476], ["N", 0.837, 0.5079, 0.5475], ["N", 0.9955, 0.8356, 0.5465], ["N", 0.998, 0.3336, 0.5463], ["Ga", 0.1661, 0.6662, 0.5088], ["Ga", 0.3338, 0.9989, 0.5076], ["Ga", 0.1657, 0.1661, 0.5069], ["Ga", 0.3329, 0.5012, 0.5074], ["Ga", 0.4988, 0.8338, 0.5081], ["Ga", 0.5005, 0.3344, 0.5064], ["Ga", 0.6664, 0.6681, 0.5077], ["Ga", 0.8327, 0.0006, 0.5078], ["Ga", 0.6652, 0.1649, 0.5082], ["Ga", 0.8354, 0.5021, 0.5081], ["Ga", 0.9996, 0.8337, 0.5077], ["Ga", 0.9991, 0.3333, 0.5079], ["N", 0.0, 0.5, 0.495], ["N", 0.1667, 0.8333, 0.495], ["N", 0.0, 0.0, 0.495], ["N", 0.1667, 0.3333, 0.495], ["N", 0.3333, 0.6667, 0.495], ["N", 0.3333, 0.1667, 0.495], ["N", 0.5, 0.5, 0.495], ["N", 0.6667, 0.8333, 0.495], ["N", 0.5, 0.0, 0.495], ["N", 0.6667, 0.3333, 0.495], ["N", 0.8333, 0.6667, 0.495], ["N", 0.8333, 0.1667, 0.495], ["Ga", 0.0, 0.5, 0.456], ["Ga", 0.1667, 0.8333, 0.456], ["Ga", 0.0, 0.0, 0.456], ["Ga", 0.1667, 0.3333, 0.456], ["Ga", 0.3333, 0.6667, 0.456], ["Ga", 0.3333, 0.1667, 0.456], ["Ga", 0.5, 0.5, 0.456], ["Ga", 0.6667, 0.8333, 0.456], ["Ga", 0.5, 0.0, 0.456], ["Ga", 0.6667, 0.3333, 0.456], ["Ga", 0.8333, 0.6667, 0.456], ["Ga", 0.8333, 0.1667, 0.456], ["N", 0.1667, 0.6667, 0.4432], ["N", 0.3333, 1.0, 0.4432], ["N", 0.1667, 0.1667, 0.4432], ["N", 0.3333, 0.5, 0.4432], ["N", 0.5, 0.8333, 0.4432], ["N", 0.5, 0.3333, 0.4432], ["N", 0.6667, 0.6667, 0.4432], ["N", 0.8333, 1.0, 0.4432], ["N", 0.6667, 0.1667, 0.4432], ["N", 0.8333, 0.5, 0.4432], ["N", 0.0, 0.8333, 0.4432], ["N", 1.0, 0.3333, 0.4432], ["Ga", 0.1667, 0.6667, 0.4042], ["Ga", 0.3333, 1.0, 0.4042], ["Ga", 0.1667, 0.1667, 0.4042], ["Ga", 0.3333, 0.5, 0.4042], ["Ga", 0.5, 0.8333, 0.4042], ["Ga", 0.5, 0.3333, 0.4042], ["Ga", 0.6667, 0.6667, 0.4042], ["Ga", 0.8333, 1.0, 0.4042], ["Ga", 0.6667, 0.1667, 0.4042], ["Ga", 0.8333, 0.5, 0.4042], ["Ga", 0.0, 0.8333, 0.4042], ["Ga", 1.0, 0.3333, 0.4042], ["N", 0.0, 0.5, 0.3914], ["N", 0.1667, 0.8333, 0.3914], ["N", 0.0, 0.0, 0.3914], ["N", 0.1667, 0.3333, 0.3914], ["N", 0.3333, 0.6667, 0.3914], ["N", 0.3333, 0.1667, 0.3914], ["N", 0.5, 0.5, 0.3914], ["N", 0.6667, 0.8333, 0.3914], ["N", 0.5, 0.0, 0.3914], ["N", 0.6667, 0.3333, 0.3914], ["N", 0.8333, 0.6667, 0.3914], ["N", 0.8333, 0.1667, 0.3914], ["Ga", 0.0, 0.5, 0.3524], ["Ga", 0.1667, 0.8333, 0.3524], ["Ga", 0.0, 0.0, 0.3524], ["Ga", 0.1667, 0.3333, 0.3524], ["Ga", 0.3333, 0.6667, 0.3524], ["Ga", 0.3333, 0.1667, 0.3524], ["Ga", 0.5, 0.5, 0.3524], ["Ga", 0.6667, 0.8333, 0.3524], ["Ga", 0.5, 0.0, 0.3524], ["Ga", 0.6667, 0.3333, 0.3524], ["Ga", 0.8333, 0.6667, 0.3524], ["Ga", 0.8333, 0.1667, 0.3524], ["N", 0.1667, 0.6667, 0.3396], ["N", 0.3333, 1.0, 0.3396], ["N", 0.1667, 0.1667, 0.3396], ["N", 0.3333, 0.5, 0.3396], ["N", 0.5, 0.8333, 0.3396], ["N", 0.5, 0.3333, 0.3396], ["N", 0.6667, 0.6667, 0.3396], ["N", 0.8333, 1.0, 0.3396], ["N", 0.6667, 0.1667, 0.3396], ["N", 0.8333, 0.5, 0.3396], ["N", 0.0, 0.8333, 0.3396], ["N", 1.0, 0.3333, 0.3396], ["H", 0.3333, 1.0, 0.3193], ["H", 0.1667, 0.1667, 0.3193], ["H", 0.3333, 0.5, 0.3193], ["H", 0.5, 0.8333, 0.3193], ["H", 0.6667, 0.6667, 0.3193], ["H", 0.6667, 0.1667, 0.3193], ["H", 0.8333, 0.5, 0.3193], ["H", 0.0, 0.8333, 0.3193], ["H", 1.0, 0.3333, 0.3193], ["Ga", 0.0015, 0.4991, 0.0002], ["Ga", 0.1579, 0.8309, 0.0011], ["Ga", 0.0041, 0.0072, 0.0015], ["Ga", 0.1689, 0.3377, 0.9995], ["Ga", 0.3332, 0.6773, 0.999], ["Ga", 0.334, 0.1713, 0.0001], ["Ga", 0.4999, 0.5035, 0.9992], ["Ga", 0.6697, 0.8431, 0.9983], ["Ga", 0.4984, 0.005, 0.0013], ["Ga", 0.667, 0.3385, 0.0001], ["Ga", 0.8311, 0.6719, 0.0015], ["Ga", 0.8356, 0.1706, 0.0007], ["N", 0.1657, 0.6703, 0.0134], ["N", 0.326, 0.999, 0.0124], ["N", 0.1701, 0.1734, 0.0138], ["N", 0.335, 0.5101, 0.0115], ["N", 0.501, 0.8383, 0.0124], ["N", 0.5011, 0.3381, 0.0134], ["N", 0.6636, 0.673, 0.0123], ["N", 0.8352, 0.003, 0.0133], ["N", 0.6673, 0.1716, 0.0128], ["N", 0.8372, 0.5053, 0.0127], ["N", 0.9985, 0.8365, 0.0138], ["N", 0.0024, 0.3351, 0.0132], ["Ga", 0.1668, 0.667, 0.0519], ["Ga", 0.3319, 1.0, 0.0516], ["Ga", 0.1675, 0.168, 0.0519], ["Ga", 0.3337, 0.5015, 0.0509], ["Ga", 0.5003, 0.8332, 0.0514], ["Ga", 0.5003, 0.3342, 0.0517], ["Ga", 0.6656, 0.6676, 0.0513], ["Ga", 0.8332, 0.9998, 0.0518], ["Ga", 0.6672, 0.1678, 0.0517], ["Ga", 0.8343, 0.5006, 0.0516], ["Ga", 0.0, 0.8337, 0.0523], ["Ga", 0.0009, 0.3334, 0.0518], ["N", 0.0, 0.5, 0.0646], ["N", 0.1667, 0.8333, 0.0646], ["N", 0.0, 0.0, 0.0646], ["N", 0.1667, 0.3333, 0.0646], ["N", 0.3333, 0.6667, 0.0646], ["N", 0.3333, 0.1667, 0.0646], ["N", 0.5, 0.5, 0.0646], ["N", 0.6667, 0.8333, 0.0646], ["N", 0.5, 0.0, 0.0646], ["N", 0.6667, 0.3333, 0.0646], ["N", 0.8333, 0.6667, 0.0646], ["N", 0.8333, 0.1667, 0.0646], ["Ga", 0.0, 0.5, 0.1036], ["Ga", 0.1667, 0.8333, 0.1036], ["Ga", 0.0, 0.0, 0.1036], ["Ga", 0.1667, 0.3333, 0.1036], ["Ga", 0.3333, 0.6667, 0.1036], ["Ga", 0.3333, 0.1667, 0.1036], ["Ga", 0.5, 0.5, 0.1036], ["Ga", 0.6667, 0.8333, 0.1036], ["Ga", 0.5, 0.0, 0.1036], ["Ga", 0.6667, 0.3333, 0.1036], ["Ga", 0.8333, 0.6667, 0.1036], ["Ga", 0.8333, 0.1667, 0.1036], ["N", 0.1667, 0.6667, 0.1164], ["N", 0.3333, 1.0, 0.1164], ["N", 0.1667, 0.1667, 0.1164], ["N", 0.3333, 0.5, 0.1164], ["N", 0.5, 0.8333, 0.1164], ["N", 0.5, 0.3333, 0.1164], ["N", 0.6667, 0.6667, 0.1164], ["N", 0.8333, 1.0, 0.1164], ["N", 0.6667, 0.1667, 0.1164], ["N", 0.8333, 0.5, 0.1164], ["N", 0.0, 0.8333, 0.1164], ["N", 1.0, 0.3333, 0.1164], ["Ga", 0.1667, 0.6667, 0.1554], ["Ga", 0.3333, 1.0, 0.1554], ["Ga", 0.1667, 0.1667, 0.1554], ["Ga", 0.3333, 0.5, 0.1554], ["Ga", 0.5, 0.8333, 0.1554], ["Ga", 0.5, 0.3333, 0.1554], ["Ga", 0.6667, 0.6667, 0.1554], ["Ga", 0.8333, 1.0, 0.1554], ["Ga", 0.6667, 0.1667, 0.1554], ["Ga", 0.8333, 0.5, 0.1554], ["Ga", 0.0, 0.8333, 0.1554], ["Ga", 1.0, 0.3333, 0.1554], ["N", 0.0, 0.5, 0.1682], ["N", 0.1667, 0.8333, 0.1682], ["N", 0.0, 0.0, 0.1682], ["N", 0.1667, 0.3333, 0.1682], ["N", 0.3333, 0.6667, 0.1682], ["N", 0.3333, 0.1667, 0.1682], ["N", 0.5, 0.5, 0.1682], ["N", 0.6667, 0.8333, 0.1682], ["N", 0.5, 0.0, 0.1682], ["N", 0.6667, 0.3333, 0.1682], ["N", 0.8333, 0.6667, 0.1682], ["N", 0.8333, 0.1667, 0.1682], ["Ga", 0.0, 0.5, 0.2072], ["Ga", 0.1667, 0.8333, 0.2072], ["Ga", 0.0, 0.0, 0.2072], ["Ga", 0.1667, 0.3333, 0.2072], ["Ga", 0.3333, 0.6667, 0.2072], ["Ga", 0.3333, 0.1667, 0.2072], ["Ga", 0.5, 0.5, 0.2072], ["Ga", 0.6667, 0.8333, 0.2072], ["Ga", 0.5, 0.0, 0.2072], ["Ga", 0.6667, 0.3333, 0.2072], ["Ga", 0.8333, 0.6667, 0.2072], ["Ga", 0.8333, 0.1667, 0.2072], ["N", 0.1667, 0.6667, 0.22], ["N", 0.3333, 1.0, 0.22], ["N", 0.1667, 0.1667, 0.22], ["N", 0.3333, 0.5, 0.22], ["N", 0.5, 0.8333, 0.22], ["N", 0.5, 0.3333, 0.22], ["N", 0.6667, 0.6667, 0.22], ["N", 0.8333, 1.0, 0.22], ["N", 0.6667, 0.1667, 0.22], ["N", 0.8333, 0.5, 0.22], ["N", 0.0, 0.8333, 0.22], ["N", 1.0, 0.3333, 0.22], ["H", 0.3333, 1.0, 0.2403], ["H", 0.1667, 0.1667, 0.2403], ["H", 0.3333, 0.5, 0.2403], ["H", 0.5, 0.8333, 0.2403], ["H", 0.6667, 0.6667, 0.2403], ["H", 0.6667, 0.1667, 0.2403], ["H", 0.8333, 0.5, 0.2403], ["H", 0.0, 0.8333, 0.2403], ["H", 1.0, 0.3333, 0.2403], ["Nb", 0.3203, 0.3049, 0.9407], ["Nb", 0.656, 0.7329, 0.7457], ["O", 0.2591, 0.3403, 0.8657], ["O", 0.0672, 0.8941, 0.6836], ["O", 0.6681, 0.6621, 0.9178], ["O", 0.2217, 0.4053, 0.8071], ["O", 0.3192, 0.4448, 0.915], ["O", 0.1739, 0.9383, 0.732], ["O", 0.4653, 0.7678, 0.9177], ["O", 0.3907, 0.9896, 0.9096], ["Nb", 0.4789, 0.9359, 0.934], ["Si", 0.7788, 0.0381, 0.9462], ["O", 0.5143, 0.3618, 0.9202], ["O", 0.6677, 0.0471, 0.925], ["O", 0.7201, 0.3046, 0.6869], ["O", 0.9975, 0.5866, 0.874], ["O", 0.5969, 0.6928, 0.7831], ["O", 0.1508, 0.654, 0.9195], ["O", 0.2678, 0.8245, 0.6947], ["Si", 0.9202, 0.3292, 0.6154], ["O", 0.8254, 0.3486, 0.6376], ["Nb", 0.376, 0.9864, 0.8691], ["O", 0.5929, 0.2449, 0.8239], ["O", 0.672, 0.8945, 0.9628], ["O", 0.4903, 0.0612, 0.6878], ["O", 0.6675, 0.3708, 0.5929], ["Si", 0.6022, 0.1888, 0.7055], ["O", 0.8481, 0.2378, 0.7767], ["O", 0.37, 0.1696, 0.7662], ["Si", 0.1496, 0.6401, 0.8875], ["Nb", 0.6573, 0.4909, 0.9404], ["O", 0.4417, 0.9835, 0.5994], ["O", 0.8583, 0.5949, 0.6394], ["O", 0.3441, 0.6701, 0.7981], ["O", 0.8905, 0.0252, 0.9273], ["O", 0.8518, 0.1727, 0.9648], ["Nb", 0.7115, 0.9715, 0.8439], ["O", 0.7087, 0.8959, 0.8787], ["O", 0.6422, 0.905, 0.593], ["Si", 0.1529, 0.6487, 0.9515], ["O", 0.6729, 0.1248, 0.7258], ["O", 0.9943, 0.6896, 0.7112], ["O", 0.1926, 0.3136, 0.5929], ["O", 0.4875, 0.4889, 0.8273], ["O", 0.6059, 0.4963, 0.6387], ["O", 0.3424, 0.2262, 0.821], ["O", 0.3137, 0.7297, 0.9627], ["Nb", 0.4104, 0.8594, 0.8021], ["O", 0.4642, 0.8588, 0.6543], ["O", 0.5459, 0.0109, 0.8649], ["O", 0.1635, 0.9748, 0.8522], ["Nb", 0.8832, 0.616, 0.8504], ["O", 0.6838, 0.3799, 0.9646], ["O", 0.54, 0.2569, 0.6421], ["O", 0.7988, 0.7989, 0.717], ["O", 0.0116, 0.2755, 0.6337], ["O", 0.0399, 0.0077, 0.9666], ["Nb", 0.4292, 0.5457, 0.7978], ["Nb", 0.506, 0.8087, 0.6189], ["O", 0.3581, 0.6888, 0.5974], ["O", 0.5124, 0.7227, 0.7307], ["Nb", 0.0918, 0.1776, 0.6169], ["O", 0.9682, 0.725, 0.8198], ["O", 0.6394, 0.5443, 0.7433], ["O", 0.8184, 0.9061, 0.8295], ["Nb", 0.7194, 0.4098, 0.6566], ["O", 0.2948, 0.9441, 0.6494], ["O", 0.5107, 0.4966, 0.9624], ["Si", 0.3039, 0.4752, 0.8849], ["O", 0.0001, 0.8631, 0.9242], ["O", 0.7846, 0.1585, 0.8299], ["O", 0.5885, 0.7125, 0.6304], ["O", 0.0425, 0.1154, 0.8295], ["O", 0.8942, 0.7763, 0.8625], ["O", 0.2561, 0.7899, 0.8749], ["Nb", 0.2243, 0.9914, 0.7677], ["Nb", 0.0119, 0.9144, 0.832], ["O", 0.8135, 0.7243, 0.5943], ["Si", 0.029, 0.0156, 0.935], ["Nb", 0.2098, 0.2733, 0.8305], ["Nb", 0.7185, 0.0776, 0.7586], ["O", 0.3502, 0.9252, 0.8288], ["O", 0.1548, 0.8763, 0.5956], ["Nb", 0.7687, 0.2907, 0.8073], ["O", 0.4831, 0.4807, 0.5936], ["O", 0.8222, 0.6989, 0.9654], ["Nb", 0.5437, 0.3588, 0.7556], ["O", 0.009, 0.47, 0.5977], ["O", 0.5574, 0.858, 0.8246], ["O", 0.8306, 0.1983, 0.5958], ["O", 0.4793, 0.0181, 0.9654], ["O", 0.2933, 0.8737, 0.7747], ["O", 0.0542, 0.5018, 0.9652], ["O", 0.6888, 0.4796, 0.8555], ["Si", 0.1357, 0.8378, 0.7055], ["O", 0.7657, 0.9429, 0.7558], ["O", 0.2161, 0.129, 0.632], ["Si", 0.3847, 0.9191, 0.6725], ["Nb", 0.5162, 0.35, 0.6108], ["O", 0.7401, 0.5518, 0.6843], ["Nb", 0.2955, 0.0088, 0.6157], ["Si", 0.9419, 0.7272, 0.9431], ["O", 0.8805, 0.4532, 0.8221], ["Nb", 0.5862, 0.7341, 0.898], ["O", 0.2131, 0.3391, 0.9642], ["O", 0.4189, 0.4218, 0.7719], ["O", 0.6719, 0.3464, 0.7767], ["O", 0.5345, 0.2634, 0.7233], ["O", 0.4332, 0.1919, 0.8696], ["O", 0.4591, 0.599, 0.8742], ["Nb", 0.7603, 0.6867, 0.6298], ["O", 0.8574, 0.5821, 0.9268], ["O", 0.9838, 0.0294, 0.595], ["O", 0.1701, 0.1447, 0.9224], ["O", 0.3717, 0.1812, 0.592], ["Nb", 0.8714, 0.7389, 0.6907], ["O", 0.1925, 0.5257, 0.8792], ["O", 0.0928, 0.9634, 0.7936], ["O", 0.3575, 0.1972, 0.9643], ["Nb", 0.5127, 0.326, 0.8436], ["O", 0.571, 0.0152, 0.7821], ["O", 0.0858, 0.7518, 0.9611], ["O", 0.8388, 0.8178, 0.657]]}, "structure_after_r2scan": {"lattice_angstrom": [[9.567, 5.524, 0.0], [-9.567, 5.524, 0.0], [0.0, 0.0, 50.141]], "sites_fractional": [["Ga", 0.0003, 0.4949, 0.5624], ["Ga", 0.1639, 0.8363, 0.5601], ["Ga", 0.9965, 0.0002, 0.5586], ["Ga", 0.1683, 0.3322, 0.5577], ["Ga", 0.3332, 0.6676, 0.56], ["Ga", 0.3345, 0.1668, 0.5553], ["Ga", 0.4982, 0.502, 0.5576], ["Ga", 0.6655, 0.8407, 0.559], ["Ga", 0.4945, 0.998, 0.5623], ["Ga", 0.6692, 0.3358, 0.5565], ["Ga", 0.831, 0.6694, 0.561], ["Ga", 0.8321, 0.1675, 0.5601], ["N", 0.164, 0.6669, 0.5491], ["N", 0.3319, 0.9971, 0.5461], ["N", 0.1655, 0.1636, 0.5454], ["N", 0.3316, 0.5022, 0.5462], ["N", 0.4958, 0.8353, 0.5466], ["N", 0.5015, 0.3364, 0.5447], ["N", 0.6661, 0.6718, 0.5472], ["N", 0.8323, 0.0029, 0.5462], ["N", 0.6617, 0.163, 0.5475], ["N", 0.839, 0.5057, 0.5476], ["N", 0.9972, 0.8335, 0.5472], ["N", 0.001, 0.3327, 0.5465], ["Ga", 0.1659, 0.6663, 0.509], ["Ga", 0.3338, 0.9985, 0.5076], ["Ga", 0.1658, 0.1661, 0.507], ["Ga", 0.333, 0.5007, 0.5075], ["Ga", 0.4993, 0.8341, 0.5081], ["Ga", 0.5005, 0.3341, 0.5065], ["Ga", 0.6673, 0.668, 0.5081], ["Ga", 0.8331, 0.0007, 0.5077], ["Ga", 0.6653, 0.1646, 0.5082], ["Ga", 0.8357, 0.5021, 0.5083], ["Ga", 0.9997, 0.8333, 0.5081], ["Ga", 0.9997, 0.3334, 0.508], ["N", 0.0, 0.5, 0.495], ["N", 0.1667, 0.8333, 0.495], ["N", 0.0, 0.0, 0.495], ["N", 0.1667, 0.3333, 0.495], ["N", 0.3333, 0.6667, 0.495], ["N", 0.3333, 0.1667, 0.495], ["N", 0.5, 0.5, 0.495], ["N", 0.6667, 0.8333, 0.495], ["N", 0.5, 0.0, 0.495], ["N", 0.6667, 0.3333, 0.495], ["N", 0.8333, 0.6667, 0.495], ["N", 0.8333, 0.1667, 0.495], ["Ga", 0.0, 0.5, 0.456], ["Ga", 0.1667, 0.8333, 0.456], ["Ga", 0.0, 0.0, 0.456], ["Ga", 0.1667, 0.3333, 0.456], ["Ga", 0.3333, 0.6667, 0.456], ["Ga", 0.3333, 0.1667, 0.456], ["Ga", 0.5, 0.5, 0.456], ["Ga", 0.6667, 0.8333, 0.456], ["Ga", 0.5, 0.0, 0.456], ["Ga", 0.6667, 0.3333, 0.456], ["Ga", 0.8333, 0.6667, 0.456], ["Ga", 0.8333, 0.1667, 0.456], ["N", 0.1667, 0.6667, 0.4432], ["N", 0.3333, 1.0, 0.4432], ["N", 0.1667, 0.1667, 0.4432], ["N", 0.3333, 0.5, 0.4432], ["N", 0.5, 0.8333, 0.4432], ["N", 0.5, 0.3333, 0.4432], ["N", 0.6667, 0.6667, 0.4432], ["N", 0.8333, 1.0, 0.4432], ["N", 0.6667, 0.1667, 0.4432], ["N", 0.8333, 0.5, 0.4432], ["N", 0.0, 0.8333, 0.4432], ["N", 1.0, 0.3333, 0.4432], ["Ga", 0.1667, 0.6667, 0.4042], ["Ga", 0.3333, 1.0, 0.4042], ["Ga", 0.1667, 0.1667, 0.4042], ["Ga", 0.3333, 0.5, 0.4042], ["Ga", 0.5, 0.8333, 0.4042], ["Ga", 0.5, 0.3333, 0.4042], ["Ga", 0.6667, 0.6667, 0.4042], ["Ga", 0.8333, 1.0, 0.4042], ["Ga", 0.6667, 0.1667, 0.4042], ["Ga", 0.8333, 0.5, 0.4042], ["Ga", 0.0, 0.8333, 0.4042], ["Ga", 1.0, 0.3333, 0.4042], ["N", 0.0, 0.5, 0.3914], ["N", 0.1667, 0.8333, 0.3914], ["N", 0.0, 0.0, 0.3914], ["N", 0.1667, 0.3333, 0.3914], ["N", 0.3333, 0.6667, 0.3914], ["N", 0.3333, 0.1667, 0.3914], ["N", 0.5, 0.5, 0.3914], ["N", 0.6667, 0.8333, 0.3914], ["N", 0.5, 0.0, 0.3914], ["N", 0.6667, 0.3333, 0.3914], ["N", 0.8333, 0.6667, 0.3914], ["N", 0.8333, 0.1667, 0.3914], ["Ga", 0.0, 0.5, 0.3524], ["Ga", 0.1667, 0.8333, 0.3524], ["Ga", 0.0, 0.0, 0.3524], ["Ga", 0.1667, 0.3333, 0.3524], ["Ga", 0.3333, 0.6667, 0.3524], ["Ga", 0.3333, 0.1667, 0.3524], ["Ga", 0.5, 0.5, 0.3524], ["Ga", 0.6667, 0.8333, 0.3524], ["Ga", 0.5, 0.0, 0.3524], ["Ga", 0.6667, 0.3333, 0.3524], ["Ga", 0.8333, 0.6667, 0.3524], ["Ga", 0.8333, 0.1667, 0.3524], ["N", 0.1667, 0.6667, 0.3396], ["N", 0.3333, 1.0, 0.3396], ["N", 0.1667, 0.1667, 0.3396], ["N", 0.3333, 0.5, 0.3396], ["N", 0.5, 0.8333, 0.3396], ["N", 0.5, 0.3333, 0.3396], ["N", 0.6667, 0.6667, 0.3396], ["N", 0.8333, 1.0, 0.3396], ["N", 0.6667, 0.1667, 0.3396], ["N", 0.8333, 0.5, 0.3396], ["N", 0.0, 0.8333, 0.3396], ["N", 1.0, 0.3333, 0.3396], ["H", 0.3333, 1.0, 0.3193], ["H", 0.1667, 0.1667, 0.3193], ["H", 0.3333, 0.5, 0.3193], ["H", 0.5, 0.8333, 0.3193], ["H", 0.6667, 0.6667, 0.3193], ["H", 0.6667, 0.1667, 0.3193], ["H", 0.8333, 0.5, 0.3193], ["H", 0.0, 0.8333, 0.3193], ["H", 1.0, 0.3333, 0.3193], ["Ga", 0.0006, 0.4951, 0.0013], ["Ga", 0.163, 0.8324, 0.0038], ["Ga", 0.003, 0.0033, 0.0013], ["Ga", 0.1676, 0.3346, 0.9991], ["Ga", 0.3327, 0.6725, 0.9987], ["Ga", 0.334, 0.1692, 0.0007], ["Ga", 0.5003, 0.5002, 0.9985], ["Ga", 0.6683, 0.8387, 0.999], ["Ga", 0.4988, 0.0018, 0.0015], ["Ga", 0.6672, 0.3356, 0.0002], ["Ga", 0.8319, 0.6682, 0.0003], ["Ga", 0.8349, 0.1668, 0.0003], ["N", 0.1671, 0.6684, 0.0134], ["N", 0.3297, 0.9996, 0.0133], ["N", 0.1687, 0.1698, 0.0136], ["N", 0.3348, 0.5062, 0.0112], ["N", 0.4993, 0.8338, 0.0126], ["N", 0.5015, 0.3363, 0.0133], ["N", 0.6649, 0.6694, 0.0119], ["N", 0.8345, 0.9997, 0.0133], ["N", 0.6671, 0.1685, 0.0126], ["N", 0.837, 0.5029, 0.0127], ["N", 0.9984, 0.8325, 0.0136], ["N", 0.0012, 0.3297, 0.0136], ["Ga", 0.1672, 0.6664, 0.0522], ["Ga", 0.3332, 0.0008, 0.0523], ["Ga", 0.1671, 0.1677, 0.0518], ["Ga", 0.3338, 0.5009, 0.0508], ["Ga", 0.4999, 0.8326, 0.0515], ["Ga", 0.5005, 0.3343, 0.0517], ["Ga", 0.6657, 0.667, 0.0511], ["Ga", 0.8332, 0.9998, 0.0517], ["Ga", 0.6673, 0.1675, 0.0516], ["Ga", 0.8339, 0.5005, 0.0516], ["Ga", 0.9991, 0.8331, 0.0524], ["Ga", 0.0005, 0.3321, 0.0519], ["N", 0.0, 0.5, 0.0646], ["N", 0.1667, 0.8333, 0.0646], ["N", 0.0, 0.0, 0.0646], ["N", 0.1667, 0.3333, 0.0646], ["N", 0.3333, 0.6667, 0.0646], ["N", 0.3333, 0.1667, 0.0646], ["N", 0.5, 0.5, 0.0646], ["N", 0.6667, 0.8333, 0.0646], ["N", 0.5, 0.0, 0.0646], ["N", 0.6667, 0.3333, 0.0646], ["N", 0.8333, 0.6667, 0.0646], ["N", 0.8333, 0.1667, 0.0646], ["Ga", 0.0, 0.5, 0.1036], ["Ga", 0.1667, 0.8333, 0.1036], ["Ga", 0.0, 0.0, 0.1036], ["Ga", 0.1667, 0.3333, 0.1036], ["Ga", 0.3333, 0.6667, 0.1036], ["Ga", 0.3333, 0.1667, 0.1036], ["Ga", 0.5, 0.5, 0.1036], ["Ga", 0.6667, 0.8333, 0.1036], ["Ga", 0.5, 0.0, 0.1036], ["Ga", 0.6667, 0.3333, 0.1036], ["Ga", 0.8333, 0.6667, 0.1036], ["Ga", 0.8333, 0.1667, 0.1036], ["N", 0.1667, 0.6667, 0.1164], ["N", 0.3333, 1.0, 0.1164], ["N", 0.1667, 0.1667, 0.1164], ["N", 0.3333, 0.5, 0.1164], ["N", 0.5, 0.8333, 0.1164], ["N", 0.5, 0.3333, 0.1164], ["N", 0.6667, 0.6667, 0.1164], ["N", 0.8333, 1.0, 0.1164], ["N", 0.6667, 0.1667, 0.1164], ["N", 0.8333, 0.5, 0.1164], ["N", 0.0, 0.8333, 0.1164], ["N", 1.0, 0.3333, 0.1164], ["Ga", 0.1667, 0.6667, 0.1554], ["Ga", 0.3333, 1.0, 0.1554], ["Ga", 0.1667, 0.1667, 0.1554], ["Ga", 0.3333, 0.5, 0.1554], ["Ga", 0.5, 0.8333, 0.1554], ["Ga", 0.5, 0.3333, 0.1554], ["Ga", 0.6667, 0.6667, 0.1554], ["Ga", 0.8333, 1.0, 0.1554], ["Ga", 0.6667, 0.1667, 0.1554], ["Ga", 0.8333, 0.5, 0.1554], ["Ga", 0.0, 0.8333, 0.1554], ["Ga", 1.0, 0.3333, 0.1554], ["N", 0.0, 0.5, 0.1682], ["N", 0.1667, 0.8333, 0.1682], ["N", 0.0, 0.0, 0.1682], ["N", 0.1667, 0.3333, 0.1682], ["N", 0.3333, 0.6667, 0.1682], ["N", 0.3333, 0.1667, 0.1682], ["N", 0.5, 0.5, 0.1682], ["N", 0.6667, 0.8333, 0.1682], ["N", 0.5, 0.0, 0.1682], ["N", 0.6667, 0.3333, 0.1682], ["N", 0.8333, 0.6667, 0.1682], ["N", 0.8333, 0.1667, 0.1682], ["Ga", 0.0, 0.5, 0.2072], ["Ga", 0.1667, 0.8333, 0.2072], ["Ga", 0.0, 0.0, 0.2072], ["Ga", 0.1667, 0.3333, 0.2072], ["Ga", 0.3333, 0.6667, 0.2072], ["Ga", 0.3333, 0.1667, 0.2072], ["Ga", 0.5, 0.5, 0.2072], ["Ga", 0.6667, 0.8333, 0.2072], ["Ga", 0.5, 0.0, 0.2072], ["Ga", 0.6667, 0.3333, 0.2072], ["Ga", 0.8333, 0.6667, 0.2072], ["Ga", 0.8333, 0.1667, 0.2072], ["N", 0.1667, 0.6667, 0.22], ["N", 0.3333, 1.0, 0.22], ["N", 0.1667, 0.1667, 0.22], ["N", 0.3333, 0.5, 0.22], ["N", 0.5, 0.8333, 0.22], ["N", 0.5, 0.3333, 0.22], ["N", 0.6667, 0.6667, 0.22], ["N", 0.8333, 1.0, 0.22], ["N", 0.6667, 0.1667, 0.22], ["N", 0.8333, 0.5, 0.22], ["N", 0.0, 0.8333, 0.22], ["N", 1.0, 0.3333, 0.22], ["H", 0.3333, 1.0, 0.2403], ["H", 0.1667, 0.1667, 0.2403], ["H", 0.3333, 0.5, 0.2403], ["H", 0.5, 0.8333, 0.2403], ["H", 0.6667, 0.6667, 0.2403], ["H", 0.6667, 0.1667, 0.2403], ["H", 0.8333, 0.5, 0.2403], ["H", 0.0, 0.8333, 0.2403], ["H", 1.0, 0.3333, 0.2403], ["Nb", 0.3136, 0.2845, 0.9407], ["Nb", 0.638, 0.6563, 0.7427], ["O", 0.2784, 0.2933, 0.8663], ["O", 0.0522, 0.8208, 0.6859], ["O", 0.6537, 0.6331, 0.9134], ["O", 0.2083, 0.3194, 0.8104], ["O", 0.3274, 0.4207, 0.9136], ["O", 0.1622, 0.8294, 0.7331], ["O", 0.4771, 0.7421, 0.9181], ["O", 0.3516, 0.9197, 0.9121], ["Nb", 0.4657, 0.8961, 0.9355], ["Si", 0.7684, 0.0232, 0.946], ["O", 0.5073, 0.3324, 0.9212], ["O", 0.652, 0.0242, 0.9255], ["O", 0.6786, 0.2086, 0.6806], ["O", 0.9717, 0.4969, 0.8766], ["O", 0.5598, 0.6151, 0.7802], ["O", 0.1411, 0.5808, 0.9191], ["O", 0.2432, 0.7376, 0.6894], ["Si", 0.9209, 0.3201, 0.6155], ["O", 0.8209, 0.3364, 0.637], ["Nb", 0.3598, 0.9106, 0.8715], ["O", 0.5865, 0.1622, 0.8237], ["O", 0.6652, 0.8806, 0.9632], ["O", 0.4461, 0.9829, 0.6937], ["O", 0.67, 0.3593, 0.593], ["Si", 0.582, 0.1182, 0.7049], ["O", 0.8439, 0.1684, 0.774], ["O", 0.3655, 0.0802, 0.7647], ["Si", 0.1321, 0.5637, 0.8873], ["Nb", 0.6505, 0.4714, 0.9395], ["O", 0.4497, 0.9772, 0.5995], ["O", 0.8455, 0.5723, 0.6494], ["O", 0.3469, 0.5992, 0.8086], ["O", 0.881, 0.0096, 0.9274], ["O", 0.8423, 0.1587, 0.9645], ["Nb", 0.7764, 0.9213, 0.8376], ["O", 0.7405, 0.8583, 0.8729], ["O", 0.6511, 0.8894, 0.5939], ["Si", 0.1464, 0.6175, 0.95], ["O", 0.6642, 0.0628, 0.7239], ["O", 0.9751, 0.597, 0.7068], ["O", 0.1957, 0.3053, 0.5932], ["O", 0.4967, 0.4201, 0.8262], ["O", 0.5994, 0.4643, 0.6401], ["O", 0.3264, 0.151, 0.8232], ["O", 0.3099, 0.7072, 0.9612], ["Nb", 0.4247, 0.7907, 0.8059], ["O", 0.4637, 0.8308, 0.6532], ["O", 0.5168, 0.911, 0.873], ["O", 0.1639, 0.9116, 0.852], ["Nb", 0.8764, 0.5295, 0.8497], ["O", 0.6849, 0.3697, 0.9646], ["O", 0.509, 0.2139, 0.639], ["O", 0.7797, 0.708, 0.7146], ["O", 0.0141, 0.2687, 0.6337], ["O", 0.0305, 0.9898, 0.9665], ["Nb", 0.4165, 0.4658, 0.7991], ["Nb", 0.509, 0.7898, 0.6181], ["O", 0.3605, 0.6754, 0.5968], ["O", 0.4945, 0.6328, 0.7257], ["Nb", 0.0934, 0.1684, 0.6171], ["O", 0.9965, 0.6479, 0.8214], ["O", 0.629, 0.472, 0.746], ["O", 0.834, 0.8163, 0.8189], ["Nb", 0.6921, 0.3559, 0.6584], ["O", 0.2891, 0.9134, 0.6499], ["O", 0.5109, 0.4854, 0.9618], ["Si", 0.3109, 0.4348, 0.8827], ["O", 0.9884, 0.8468, 0.923], ["O", 0.8045, 0.1027, 0.8271], ["O", 0.5842, 0.6855, 0.6302], ["O", 0.0127, 0.0402, 0.8381], ["O", 0.8853, 0.6943, 0.8595], ["O", 0.2251, 0.7152, 0.8745], ["Nb", 0.2273, 0.901, 0.7676], ["Nb", 0.0149, 0.8247, 0.8304], ["O", 0.8251, 0.6983, 0.5972], ["Si", 0.0179, 0.9971, 0.935], ["Nb", 0.1922, 0.1918, 0.8348], ["Nb", 0.7092, 0.0095, 0.7564], ["O", 0.3621, 0.8605, 0.8307], ["O", 0.1702, 0.8804, 0.5964], ["Nb", 0.7609, 0.2156, 0.8051], ["O", 0.4907, 0.4771, 0.5936], ["O", 0.8228, 0.681, 0.9639], ["Nb", 0.5306, 0.2852, 0.7559], ["O", 0.0082, 0.4625, 0.5981], ["O", 0.5986, 0.8306, 0.8238], ["O", 0.8343, 0.1892, 0.5957], ["O", 0.4676, 0.9892, 0.9658], ["O", 0.3033, 0.7926, 0.7773], ["O", 0.0557, 0.4824, 0.9677], ["O", 0.6832, 0.401, 0.8549], ["Si", 0.1177, 0.7472, 0.7045], ["O", 0.7437, 0.8656, 0.7529], ["O", 0.2105, 0.1119, 0.6328], ["Si", 0.3644, 0.8634, 0.6719], ["Nb", 0.5155, 0.3387, 0.6096], ["O", 0.7068, 0.4589, 0.689], ["Nb", 0.3085, 0.0064, 0.6182], ["Si", 0.9363, 0.7057, 0.9404], ["O", 0.8662, 0.3803, 0.8204], ["Nb", 0.5855, 0.7162, 0.8936], ["O", 0.2119, 0.3273, 0.9641], ["O", 0.4008, 0.3348, 0.7733], ["O", 0.6587, 0.2683, 0.7764], ["O", 0.5309, 0.2079, 0.7223], ["O", 0.4356, 0.1222, 0.8698], ["O", 0.453, 0.5718, 0.8713], ["Nb", 0.7499, 0.6611, 0.6315], ["O", 0.8455, 0.5619, 0.924], ["O", 0.9857, 0.0221, 0.595], ["O", 0.1609, 0.1271, 0.9229], ["O", 0.3679, 0.1727, 0.5918], ["Nb", 0.8606, 0.6602, 0.6873], ["O", 0.1779, 0.4546, 0.8769], ["O", 0.1005, 0.8881, 0.7938], ["O", 0.3535, 0.18, 0.9648], ["Nb", 0.5078, 0.2477, 0.8427], ["O", 0.5726, 0.9549, 0.7816], ["O", 0.0801, 0.7223, 0.955], ["O", 0.824, 0.7817, 0.6594]]}, "definitions": "The barrier for holes is the channel's valence edge less the insulator's, and that for electrons is the insulator's conduction edge less the channel's. By our own rule, the glass's valence edge passes over one filled level for every 20 anions, which in oxides usually puts it 0.2 to 0.7 eV under the highest, and with nitrogen can put it further. Its conduction edge passes over up to as many empty levels that are spread over fewer than ten atoms.", "run_times": ["r²SCAN and HSE06 on the channel's crystal (4 atoms): 11 s on 16 vCPUs (Intel Xeon).", "melt, quench and vibrations of the glass with PET-MAD, 6 runs (104 atoms): 1,826 to 2,383 s each on 4 vCPUs (AMD EPYC, Intel Xeon).", "r²SCAN relaxation of the glass in the DFT code, 6 runs (104 atoms): 190 to 416 s each on 16 vCPUs (AMD EPYC).", "levels of the glass in the DFT code, once with HSE06 and twice with dielectric-dependent PBE0, 6 runs (104 atoms): 345 to 528 s each on 16 vCPUs (AMD EPYC).", "melt and quench of the insulator on the channel with PET-MAD, 10 runs (291 atoms): 692 to 1,938 s each on 16 vCPUs (AMD EPYC, Intel Xeon).", "r²SCAN relaxation of the stack in the DFT code, 10 runs (381 atoms): 486 to 2,155 s each on 16 vCPUs (AMD EPYC, Intel Xeon)."]}